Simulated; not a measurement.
{"material": "ZrO2 with Sc on 12.5% of the cation sites and compensating vacancies on 3.12% of the O sites, as a (111) film at 0% biaxial strain", "series": ["ZrO2 with 2n Sc on cation sites and n anion vacancies, in a cell of 32 formula units, as a (111) film at 0% strain: the number n changes", "Fluorite oxides with 4 Sc on cation sites and 2 anion vacancies, in a cell of 32 formula units, as a (111) film at 0% strain: the host changes", "ZrO2 with 4 X on cation sites and 2 anion vacancies, in a cell of 32 formula units, as a (111) film at 0% strain: the element X changes", "ZrO2 with 4 Sc on cation sites and 2 anion vacancies, in a cell of 32 formula units, as a (111) film: the strain changes"], "method": "Plane-wave PAW DFT in our DFT code, with static nuclei, in a neutral periodic cell of 32 formula units, Zr28Sc4O62. Structures were searched with the learned potential PET-MAD, which also proposed the steps, and relaxed on r²SCAN+rVV10's forces at the k-point (¼, ¼, ¼). Values in r²SCAN, PBEsol and LDA are each relaxed again in that functional, on its own lattice, and HSE06's are single points on the r²SCAN+rVV10 structures. Energies, gaps and charges are taken on four k-points that include Γ, after a search for lower electronic states, which also tries spin in the main method, and in the others if the gap is narrow. A gap is between the last filled and the first empty level there, a defect's included. The smooth cutoff is centred at 570 eV, or 510 eV in HSE06. The film is a bulk cell with no surfaces, whose plane is held at this strain from the same composition's stress-free polar phase (positive is tensile). It can stretch and shear out of that plane. The polar phase's long axis is a, its polar and spacer layers alternate along b, and its polar axis is c. Space groups are those of the pure oxides. Each phase was tested for a plateau by relaxing its atoms further, towards 0.001 eV/Å, and then its cell if they moved, and any fall of over 0.5 meV per formula unit was kept. The cations are in one fixed quasi-random arrangement. Coordinations are Hoppe's effective ones, with their weighted bond lengths. PET-MAD tried each compensating vacancy or guest anion on each site in turn, separately in each stress-free phase. With several such vacancies that reaches only a few of their arrangements, so a phase's lowest one may lie several to tens of meV per formula unit under the one that is given. The search for the tetragonal phase leans against forms in which Hf and Zr lose their eighth bond, and of two searches for a sevenfold phase, one that keeps it whole is preferred to one that half collapses. Each rival phase is clamped to the same plane, in the lowest of the orientations that fit it best. The polar phase has the film's named orientation, and is listed again in its own lowest one, which is the fair match for its rivals. Lattices are in the first one's axes. The orientations that are tried follow the pure phase's shape and symmetry, so with dopants or vacancies an untried one can lie lower. Only a second search, over more orientations, found the monoclinic phase. The first search's cell relaxed to a structure nearer to the tetragonal phase, and ended 67.9 meV per formula unit lower in r²SCAN+rVV10. The other methods keep the main one's orientations, which needn't be their lowest, as the functionals differ in how far they favour a denser one. A phase that wasn't found may last in an orientation that fits less well. Two cells' levels are lined up by the mean electrostatic potential at their O atoms. There is no vibrational, surface or interface energy.", "known_errors": ["The checks against measurements give mean differences, for r²SCAN+rVV10 unless another method is named. Our marks were set beforehand. A value's is in brackets, and changes between compositions or stresses have to be within 50% of their size, with 80% going the right way.", "The polar phase's lattice constants, against measured ones of HfO2 with Ce, Y or Zr and of ZrO2: 0.6% off on 16 values (mark 1%). This met our marks.", "The HSE06 gap, against a film of Hf0.5Zr0.5O2: 6% too high on 1 value (mark 10%). This met our marks.", "The tetragonal phase's energy over the monoclinic's at 0 K, against the heats of that change in hot HfO2 and ZrO2: 28% too high on 2 values (mark 30%); the change is 98% off. This missed our marks.", "Whether the dopants with which one lab found a high remanent polarisation (Y, La, Sr, Ba, Nd, Sm and Er) favour polar over monoclinic HfO2, at 6.25%, more than those with a low one (Al, Ga, In, Mg, Co and Ni): 42 of 42 pairs go the right way. This met our marks. The order within either group wasn't tested.", "Which way HfO2's phases move with more Y, Sr, Ba, Mg or Ce, against experiment: 5 of 6 go the right way. This met our marks. The wrong one is Mg's.", "Other dopants weren't checked, nor the effects of vacancies or strain.", "VASP's r²SCAN+rVV10 differs by 6% on 23 energies (of 36 meV per formula unit on average).", "In undoped crystals, on 33 energies (of 47 meV per formula unit on average), the differences from the RPA are 6% for r²SCAN+rVV10, 33% for r²SCAN, 13% for PBEsol, 35% for LDA and 50% for HSE06.", "A doped cell's stress-free phases are searched twice, the second time harder. So a lower form may remain.", "Another quasi-random arrangement of the dopants changed 84 energies between phases by 24% on average, and 28 meV per formula unit at most."], "doubts": ["Some of these results are doubtful; see the notes after them."], "energy_over_the_polar_phase_meV_per_formula_unit": {"monoclinic (P2₁/c)": {"r²SCAN+rVV10": 72.5, "r²SCAN": 72.3, "PBEsol": 68.4, "LDA": 76.7, "HSE06": 76.4, "methods_agree_on_the_sign": "yes"}, "antipolar orthorhombic (Pbca)": {"r²SCAN+rVV10": -4.2, "r²SCAN": -1.4, "PBEsol": -1.8, "LDA": -1.3, "HSE06": 1.2, "methods_agree_on_the_sign": "too close to tell"}, "tetragonal (P4₂/nmc)": {"methods_agree_on_the_sign": "yes"}, "best-oriented polar": {"r²SCAN+rVV10": 0.0, "r²SCAN": 0.0, "PBEsol": 0.0, "LDA": 0.0, "HSE06": 0.0, "methods_agree_on_the_sign": "too close to tell"}}, "lowest_of_these": {"r²SCAN+rVV10": "tetragonal", "r²SCAN": "tetragonal", "PBEsol": "tetragonal", "LDA": "tetragonal", "HSE06": "tetragonal"}, "changes": {"from": "ZrO2 with Sc on 12.5% of the cation sites and compensating vacancies on 3.12% of the O sites, stress-free", "the monoclinic (P2₁/c) phase's energy over that of the polar phase in the film's named orientation, in meV per formula unit": {"r²SCAN+rVV10": 100.7, "r²SCAN": 116.3, "PBEsol": 112.7, "LDA": 104.4, "HSE06": 133.2, "methods_agree_on_the_sign": "yes", "note": "In the other case a cell that this rests on has partly collapsed towards another phase or variant."}, "the antipolar orthorhombic (Pbca) phase's energy over that of the polar phase in the film's named orientation, in meV per formula unit": {"r²SCAN+rVV10": -2.4, "PBEsol": -2.4, "LDA": -3.2, "methods_agree_on_the_sign": "yes", "note": "In the other case a cell that this rests on has partly collapsed towards another phase or variant."}, "the tetragonal (P4₂/nmc) phase's energy over that of the polar phase in the film's named orientation, in meV per formula unit": {"PBEsol": 3.0, "HSE06": 3.0, "methods_agree_on_the_sign": "yes", "note": "In the other case a cell that this rests on has partly collapsed towards another phase or variant."}, "the polar phase's gap, in eV": {"r²SCAN+rVV10": 0.0, "r²SCAN": -0.01, "PBEsol": -0.01, "LDA": -0.01, "HSE06": 0.0, "methods_agree_on_the_sign": "too close to tell", "note": "In the other case a cell that this rests on has partly collapsed towards another phase or variant."}, "the polar phase's last filled and first empty levels, in eV": {"HSE06": [0.0, -0.01]}}, "phases": {"polar orthorhombic (Pca2₁)": {"search": "PET-MAD relaxed 17 starts, of which 17 kept this phase, and r²SCAN+rVV10 refined 1.", "r²SCAN+rVV10": {"a_b_c_A": [5.233, 5.065, 5.107], "volume_per_cation_site_A3": 33.84, "by_element": {"Sc": {"coordination": 6.2, "bond_A": 2.136, "bader_charge_e": 2.12}, "Zr": {"coordination": 6.5, "bond_A": 2.14, "bader_charge_e": 2.68}, "O": {"coordination": 3.4, "bond_A": 2.141, "bader_charge_e": -1.35}}, "mean_anion_shifts_from_fluorite_A": {"tetragonal_along_a": 0.307, "polar_along_c": 0.212, "antipolar_along_c": 0.208}, "mean_stress_in_the_plane_GPa": 0.4, "rms_shift_from_the_pure_phase_A": 0.19}, "r²SCAN": {"a_b_c_A": [5.249, 5.075, 5.12]}, "PBEsol": {"a_b_c_A": [5.219, 5.053, 5.096]}, "LDA": {"a_b_c_A": [5.155, 5.025, 5.051]}, "gap_eV": {"r²SCAN+rVV10": 4.06, "r²SCAN": 4.08, "LDA": 3.67, "HSE06": 5.19}, "lowest_sites_found": [{"what": "anion vacancy", "bonded_sites": ["Sc", "Zr", "Zr"], "nearest_dopant_A": 2.0, "nearest_vacancy_A": 5.8}, {"what": "anion vacancy", "bonded_sites": ["Sc", "Zr", "Zr"], "nearest_vacancy_A": 5.8}]}, "monoclinic (P2₁/c)": {"search": "PET-MAD relaxed 14 starts, of which 4 kept this phase, and r²SCAN+rVV10 refined 5.", "r²SCAN+rVV10": {"a_b_c_A": [5.032, 5.227, 5.06], "angles_deg": [88.7, 92.8, 90.4], "volume_per_cation_site_A3": 33.22, "by_element": {"Sc": {"coordination": 6.1, "bond_A": 2.12, "bader_charge_e": 2.11}, "Zr": {"coordination": 6.5, "bond_A": 2.131, "bader_charge_e": 2.67}, "O": {"coordination": 3.4, "bond_A": 2.129, "bader_charge_e": -1.34}}, "mean_stress_in_the_plane_GPa": -4.9}, "r²SCAN": {"a_b_c_A": [5.041, 5.242, 5.078], "angles_deg": [88.5, 92.8, 90.5]}, "PBEsol": {"a_b_c_A": [5.017, 5.219, 5.048], "angles_deg": [88.6, 92.8, 90.4]}, "LDA": {"a_b_c_A": [4.98, 5.173, 4.999], "angles_deg": [88.9, 92.6, 90.2]}, "gap_eV": {"r²SCAN+rVV10": 4.28, "r²SCAN": 4.32, "PBEsol": 3.79, "LDA": 3.72, "HSE06": 5.4}, "last_filled_and_first_empty_levels'_shifts_from_the_polar_phase_eV": {"HSE06": [-0.12, 0.09]}, "lowest_sites_found": [{"what": "anion vacancy", "bonded_sites": ["Sc", "Zr", "Zr"], "nearest_dopant_A": 2.0, "nearest_vacancy_A": 3.9}, {"what": "anion vacancy", "bonded_sites": ["Sc", "Zr", "Zr"], "nearest_dopant_A": 2.1, "nearest_vacancy_A": 3.9}]}, "antipolar orthorhombic (Pbca)": {"search": "PET-MAD relaxed 22 starts, of which 22 kept this phase, and r²SCAN+rVV10 refined 4.", "r²SCAN+rVV10": {"a_b_c_A": [5.232, 5.108, 5.037], "angles_deg": [90.2, 90.7, 89.5], "volume_per_cation_site_A3": 33.65, "by_element": {"Sc": {"coordination": 6.4, "bond_A": 2.14, "bader_charge_e": 2.12}, "Zr": {"coordination": 6.6, "bond_A": 2.141, "bader_charge_e": 2.68}, "O": {"coordination": 3.4, "bond_A": 2.141, "bader_charge_e": -1.35}}, "mean_stress_in_the_plane_GPa": 0.3}, "r²SCAN": {"a_b_c_A": [5.243, 5.121, 5.051], "angles_deg": [90.2, 90.8, 89.6]}, "PBEsol": {"a_b_c_A": [5.218, 5.096, 5.026], "angles_deg": [90.2, 90.7, 89.5]}, "LDA": {"a_b_c_A": [5.171, 5.057, 4.986], "angles_deg": [90.4, 90.4, 89.4]}, "gap_eV": {"r²SCAN+rVV10": 4.13, "r²SCAN": 4.16, "PBEsol": 3.65, "LDA": 3.64, "HSE06": 5.25}, "last_filled_and_first_empty_levels'_shifts_from_the_polar_phase_eV": {"HSE06": [-0.11, -0.04]}, "lowest_sites_found": [{"what": "anion vacancy", "bonded_sites": ["Sc", "Zr", "Zr"], "nearest_dopant_A": 2.1, "nearest_vacancy_A": 4.7}, {"what": "anion vacancy", "bonded_sites": ["Sc", "Zr", "Zr"], "nearest_dopant_A": 2.0, "nearest_vacancy_A": 4.7}]}, "tetragonal (P4₂/nmc)": {"search": "PET-MAD relaxed 19 starts, of which 19 kept this phase, and r²SCAN+rVV10 refined 4.", "r²SCAN+rVV10": {"a_b_c_A": [5.167, 5.077, 5.08], "angles_deg": [90.1, 91.0, 90.6], "volume_per_cation_site_A3": 33.3, "by_element": {"Sc": {"coordination": 6.3, "bond_A": 2.155, "bader_charge_e": 2.12}, "Zr": {"coordination": 6.8, "bond_A": 2.158, "bader_charge_e": 2.69}, "O": {"coordination": 3.5, "bond_A": 2.158, "bader_charge_e": -1.35}}, "mean_stress_in_the_plane_GPa": 1.0, "rms_shift_from_the_pure_phase_A": 0.14, "share_of_Hf_and_Zr_with_eight_bonds_of_those_that_vacancies_allow": 1}, "r²SCAN": {"a_b_c_A": [5.187, 5.089, 5.09], "angles_deg": [90.1, 91.0, 90.5]}, "PBEsol": {"a_b_c_A": [5.148, 5.065, 5.068], "angles_deg": [90.1, 91.0, 90.7]}, "LDA": {"a_b_c_A": [5.088, 5.027, 5.029], "angles_deg": [90.2, 90.9, 90.7]}, "gap_eV": {"r²SCAN+rVV10": 4.49, "r²SCAN": 4.5, "PBEsol": 3.92, "LDA": 3.87, "HSE06": 5.62}, "last_filled_and_first_empty_levels'_shifts_from_the_polar_phase_eV": {"HSE06": [-0.16, 0.28]}, "lowest_sites_found": [{"what": "anion vacancy", "bonded_sites": ["Sc", "Zr", "Zr", "Zr"], "nearest_dopant_A": 2.1, "nearest_vacancy_A": 5.7}, {"what": "anion vacancy", "bonded_sites": ["Sc", "Sc", "Zr", "Zr"], "nearest_dopant_A": 2.0, "nearest_vacancy_A": 5.7}]}, "best-oriented polar": {"search": "PET-MAD relaxed 22 starts, of which 22 kept this phase, and r²SCAN+rVV10 refined 4.", "r²SCAN+rVV10": {"a_b_c_A": [5.233, 5.065, 5.107], "volume_per_cation_site_A3": 33.84, "by_element": {"Sc": {"coordination": 6.2, "bond_A": 2.136, "bader_charge_e": 2.12}, "Zr": {"coordination": 6.5, "bond_A": 2.14, "bader_charge_e": 2.68}, "O": {"coordination": 3.4, "bond_A": 2.141, "bader_charge_e": -1.35}}, "mean_stress_in_the_plane_GPa": 0.4}, "r²SCAN": {"a_b_c_A": [5.249, 5.075, 5.12]}, "PBEsol": {"a_b_c_A": [5.219, 5.053, 5.096]}, "LDA": {"a_b_c_A": [5.155, 5.025, 5.051]}, "gap_eV": {"r²SCAN+rVV10": 4.06, "r²SCAN": 4.08, "LDA": 3.67, "HSE06": 5.19}, "last_filled_and_first_empty_levels'_shifts_from_the_polar_phase_eV": {"HSE06": [0.0, 0.0]}}, "non-polar orthorhombic (Pbcn)": {"not_found": "It wasn't found without stress, so it wasn't tried as a film."}}, "r²SCAN+rVV10_structure_of_the_polar_phase": {"cell_A": [[10.466, 0.001, 0.011], [0.002, 10.129, 0.011], [0.002, 0.001, 10.215]], "fractional_positions": {"Sc": "0.0191 0.0045 0.9992; 0.2269 0.5192 0.2692; 0.5124 0.5110 0.4963; 0.4884 0.7298 0.7302", "Zr": "0.0161 0.0091 0.4938; 0.9882 0.2415 0.2445; 0.9840 0.2377 0.7458; 0.0146 0.5008 0.0021; 0.0115 0.5047 0.5036; 0.9838 0.7411 0.2467; 0.9846 0.7449 0.7511; 0.2433 0.0107 0.2475; 0.2351 0.0047 0.7423; 0.2570 0.2350 0.9848; 0.2655 0.2448 0.4992; 0.2370 0.5113 0.7489; 0.2434 0.7397 0.0091; 0.2632 0.7427 0.5013; 0.5163 0.0253 0.0260; 0.5138 0.0000 0.5061; 0.5104 0.2528 0.2748; 0.4886 0.2451 0.7506; 0.5105 0.5162 0.9920; 0.4858 0.7391 0.2479; 0.7452 0.0021 0.2543; 0.7297 0.0033 0.7546; 0.7681 0.2424 0.9965; 0.7658 0.2408 0.5010; 0.7309 0.5101 0.2439; 0.7324 0.5089 0.7461; 0.7644 0.7417 0.9919; 0.7641 0.7389 0.4987", "O": "0.1442 0.1331 0.1199; 0.1201 0.1434 0.3683; 0.1336 0.1419 0.6192; 0.1185 0.1417 0.8689; 0.0978 0.3893 0.1668; 0.1736 0.4073 0.4313; 0.0695 0.4078 0.6793; 0.1849 0.4093 0.9246; 0.1278 0.6364 0.1310; 0.1098 0.6428 0.3796; 0.1348 0.6445 0.6295; 0.1069 0.6367 0.8796; 0.0905 0.8900 0.1626; 0.1816 0.9071 0.4131; 0.0714 0.9038 0.6624; 0.1808 0.8946 0.9041; 0.3901 0.1638 0.1325; 0.3712 0.1113 0.3770; 0.3873 0.1118 0.6276; 0.3671 0.0913 0.8843; 0.4105 0.3605 0.4033; 0.3173 0.3407 0.6769; 0.4226 0.3515 0.9203; 0.3774 0.6100 0.1250; 0.3610 0.6218 0.3722; 0.3804 0.6005 0.6210; 0.3623 0.6405 0.8758; 0.3508 0.8804 0.1187; 0.4254 0.8515 0.4090; 0.3282 0.8484 0.6646; 0.6451 0.1428 0.1338; 0.6209 0.1340 0.3863; 0.6377 0.1410 0.6336; 0.6119 0.1473 0.8863; 0.5601 0.4105 0.1632; 0.6650 0.3871 0.4000; 0.5708 0.4012 0.6661; 0.6786 0.4075 0.9210; 0.6311 0.6468 0.1187; 0.6148 0.6422 0.3679; 0.6348 0.6370 0.6165; 0.6128 0.6439 0.8672; 0.5743 0.9145 0.1886; 0.6828 0.9043 0.4295; 0.5694 0.9031 0.6748; 0.6513 0.9025 0.9311; 0.8924 0.1058 0.1251; 0.8688 0.1093 0.3755; 0.8851 0.1042 0.6229; 0.8606 0.1087 0.8722; 0.8272 0.3490 0.1680; 0.9275 0.3433 0.4207; 0.8222 0.3459 0.6688; 0.9338 0.3392 0.9223; 0.8827 0.6059 0.1232; 0.8609 0.6030 0.3744; 0.8854 0.6102 0.6261; 0.8622 0.6045 0.8742; 0.8220 0.8414 0.1696; 0.9289 0.8458 0.4168; 0.8171 0.8415 0.6768; 0.9212 0.8473 0.9202"}}, "notes_on_the_results": {"doubts": ["The cell that is listed as the polar phase is strongly distorted, and lies 25% of the way to the tetragonal phase. The other energies count from it.", "The cell that is listed as the best-oriented polar phase is strongly distorted, and lies 25% of the way to the tetragonal phase."]}, "run_times": ["one phase's search with PET-MAD, and its r²SCAN+rVV10 relaxations in our DFT code, 4 runs (94 atoms): 1,058 to 1,535 s each on 4 vCPUs (AMD EPYC).", "one phase's search with PET-MAD, and its r²SCAN+rVV10 relaxations in our DFT code, 6 runs (94 atoms): 1,064 to 2,998 s each on 8 vCPUs (AMD EPYC).", "tighter r²SCAN+rVV10 relaxations of the phases in our DFT code, 6 runs (94 atoms): 48 to 320 s each on 8 vCPUs (AMD EPYC, AMD EPYC 9755, Intel Xeon).", "one phase's r²SCAN+rVV10 relaxations in our DFT code as a clamped film, with starts and steps from PET-MAD, 6 runs (94 atoms): 360 to 1,017 s each on 8 vCPUs (AMD EPYC 9755, Intel Xeon).", "r²SCAN+rVV10 single points in our DFT code, with a search for lower electronic states and Bader charges (94 atoms): 991 s on 8 vCPUs (AMD EPYC).", "the phases, bands and saddle relaxed again in r²SCAN, in our DFT code, with steps from PET-MAD, 2 runs (94 atoms): 112 to 1,648 s each on 8 vCPUs (AMD EPYC 9755, Intel Xeon).", "tighter r²SCAN relaxations of the phases in our DFT code, 2 runs (94 atoms): 42 to 266 s each on 8 vCPUs (AMD EPYC, AMD EPYC 9755).", "r²SCAN single points in our DFT code, with a search for lower electronic states (94 atoms): 455 s on 8 vCPUs (AMD EPYC).", "the phases, bands and saddle relaxed again in PBEsol, in our DFT code, with steps from PET-MAD, 2 runs (94 atoms): 68 to 1,252 s each on 8 vCPUs (AMD EPYC, AMD EPYC 9755).", "tighter PBEsol relaxations of the phases in our DFT code, 2 runs (94 atoms): 37 to 173 s each on 8 vCPUs (AMD EPYC, AMD EPYC 9755).", "PBEsol single points in our DFT code, with a search for lower electronic states (94 atoms): 111 s on 8 vCPUs (AMD EPYC).", "the phases, bands and saddle relaxed again in LDA, in our DFT code, with steps from PET-MAD, 2 runs (94 atoms): 99 to 649 s each on 8 vCPUs (AMD EPYC, AMD EPYC 9755).", "tighter LDA relaxations of the phases in our DFT code, 2 runs (94 atoms): 32 to 131 s each on 8 vCPUs (AMD EPYC, AMD EPYC 9755).", "LDA single points in our DFT code, with a search for lower electronic states (94 atoms): 66 s on 8 vCPUs (AMD EPYC).", "HSE06 single points in our DFT code, with a search for lower electronic states, 3 runs (94 atoms): 11 to 57 s each on one H100."]}